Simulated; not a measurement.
{"formula": "Cd(O2)Cl2", "space_group": "C2/m", "property": "electric field gradients and quadrupole couplings", "method": {"name": "r²SCAN+rVV10", "program": "dft", "known_error": "In our tests on 74 crystals, none a known magnet or with a U, 83 quadrupole couplings lay typically 10% from the measured ones, but small ones can be far off, and in four salts with nearly degenerate d orbitals Fe's Mössbauer splittings were mostly 1.6 to 3 times too large."}, "notes": ["The gradients are for atoms at rest. Vzz is the tensor's principal value of largest size. A coupling is the size of eQVzz/h, for the isotope's tabulated quadrupole moment Q (Stone, IAEA, INDC(NDS)-0833, 2021).", "The gradients are those of the magnetic state, whose order, uneven filling of the orbitals or slight distortion can give a site a gradient or an asymmetry that the structure's symmetry forbids. Where it makes a site's atoms differ, the largest is given. An NQR line leaves out the hyperfine field of that order, which would split it.", "The remaining notes are on the crystal's structure and ground state.", "Where the moments lie on non-metals, the gap in r²SCAN+rVV10 can be far narrower than a hybrid functional's.", "r²SCAN+rVV10 can choose the wrong magnetic order, or give one to a crystal that really has none."], "values": {"sites": {"Cd": {"Vzz_1e21_V_per_m2": 1.86, "asymmetry": 0.0}, "Cl": {"Vzz_1e21_V_per_m2": -3.04, "asymmetry": 0.03, "Vzz_axis": "at 56° to its shortest bond (to Cd)", "isotope": "35Cl", "quadrupole_coupling_size_MHz": 6.01, "highest_NQR_line_MHz": 3.0}, "O": {"Vzz_1e21_V_per_m2": 14.3, "asymmetry": 0.01, "isotope": "17O", "quadrupole_coupling_size_MHz": 8.84, "highest_NQR_line_MHz": 2.65}}}, "structure": {"cell": {"a": 6.645, "b": 3.824, "c": 8.503, "beta": 97.4}, "sites": [["Cd", "2a", 0, 0, 0], ["Cl", "4i", 0.3612, 0, 0.1705], ["O", "4i", 0.0801, 0, 0.4737]], "relaxed_in": "r²SCAN+rVV10", "starting_structure": "a calculated one from the Alexandria database"}, "ground_state": {"method": "r²SCAN+rVV10", "program": "dft", "energy_above_hull_meV_per_atom": 6, "magnetic_order": "antiferromagnetic"}, "notes_on_the_results": {"notes": ["By Löwdin's projections, Cl's p orbital along the axis of Vzz holds 1.91 electrons, and the two across it 1.87 each on average. These counts move charge from anions to cations, so they compare only between sites with like neighbours, and to about 0.03 electron. In our tests an imbalance of under 0.2 electron followed the gradient poorly."]}, "run_times": {"this_property": ["r²SCAN+rVV10 single point with electric field gradients (10 atoms, 200 k-points, spin-polarised): 7 s on 16 vCPUs (AMD EPYC).", "r²SCAN+rVV10 single point (10 atoms, 200 k-points, spin-polarised): 31 s on 16 vCPUs (Intel Xeon).", "Together these used 10 vCPU-minutes."]}}